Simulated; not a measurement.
{"formula": "C9H11ClCuN6", "space_group": "Pmn2_1", "property": "orbital make-up of the electronic states", "method": {"name": "r²SCAN+rVV10, with Löwdin's projections of the states", "program": "our DFT code", "known_error": "In our tests on 61 crystals, our DFT code and VASP agreed within 0.05 eV on a centre and 1 point on a share nine times in ten, but another choice of orbitals often changes a share by 10 to 60% of itself, and typically moves a centre by 0.1 eV, or by 0.3 for an early metal's d and 0.7 for a metal's p."}, "notes": ["Our DFT code projects the states on free atoms' orbitals, made orthogonal by Löwdin's method, and our own script averages over energy, so counts and shares are approximate.", "A shell's centre is the mean energy of the middle 80% of its filled states, over all its element's atoms, and its marks are the means around their 10% and 90% points. Its count includes its share of the bonds, so a formally empty shell has one too.", "Energies are from the valence-band top, and states are counted down to −12 eV. A shell may have gaps between its marks, so its centre is a mean and needn't be a level. Weight in a distant band can pull a mark far out, and the centre too.", "The shares of the highest filled and the lowest empty state are means over any states that are degenerate with them. Those within 0.3 eV can differ, since a flatter band nearby can outweigh that state.", "The rest of the states lies in shells that aren't named, such as most elements' outer s, or in no orbital, as between the atoms. Most metals' empty p shells aren't projected on, so their neighbours' counts and shares take in part of that weight.", "The remaining notes are on the crystal's structure and ground state.", "r²SCAN binds monovalent Cu in halides too weakly against divalent Cu and the metal, by 0.3 to 0.5 eV for each Cu atom in our tests against measurement. So it makes the real CuCl, CuBr and CuI unstable, and halides with less Cu too stable.", "Without a U, the gap in r²SCAN+rVV10 of a compound with moments on an open d shell can be several times too narrow.", "r²SCAN+rVV10 can choose the wrong magnetic order, or give one to a crystal that really has none."], "caution": "Some of these results are doubtful; see the notes after them.", "values": {"filled_shells": {"Cu 3d": {"electrons_per_atom": 9.3, "centre_eV": -2.16, "lower_mark_eV": -4.4, "upper_mark_eV": -0.6}, "C 2p": {"electrons_per_atom": 2.7, "centre_eV": -5.31, "lower_mark_eV": -10.0, "upper_mark_eV": -0.8}, "N 2p": {"electrons_per_atom": 3.6, "centre_eV": -5.44, "lower_mark_eV": -10.5, "upper_mark_eV": -1.8}, "H 1s": {"electrons_per_atom": 0.7, "centre_eV": -7.26, "lower_mark_eV": -10.5, "upper_mark_eV": -5.1}, "Cl 3p": {"electrons_per_atom": 5.7, "centre_eV": -1.89, "lower_mark_eV": -2.9, "upper_mark_eV": -0.9}}, "shares_within_0.3_eV_of_the_valence_band_top_percent": {"N 2p": 41, "Cu 3d": 36, "C 2p": 4, "Cl 3p": 2, "H 1s": 1, "the rest": 16}, "shares_within_0.3_eV_of_the_conduction_band_bottom_percent": {"Cu 3d": 58, "N 2p": 26, "C 2p": 2, "H 1s": 1, "the rest": 13}, "shares_of_the_highest_filled_state_percent": {"N 2p": 43, "Cu 3d": 34, "C 2p": 3, "Cl 3p": 3, "H 1s": 1, "the rest": 15}, "shares_of_the_lowest_empty_state_percent": {"Cu 3d": 58, "N 2p": 25, "C 2p": 2, "H 1s": 1, "the rest": 13}}, "structure": {"cell": {"a": 13.534, "b": 6.072, "c": 7.02}, "sites": [["Cu", "2a", 0, 0.1819, -0.0036], ["C", "2a", 0, 0.5679, 0.2264], ["C", "2a", 0, 0.6836, 0.9349], ["C", "2a", 0, 0.7937, 0.2285], ["C", "4b", 0.1943, 0.6948, 0.5435], ["C", "4b", 0.2079, 0.0225, 0.0961], ["C", "4b", 0.2106, 0.3614, 0.0009], ["N", "2a", 0, 0.5003, 0.0406], ["N", "2a", 0, 0.8652, 0.0432], ["N", "4b", 0.1498, 0.1838, 0.0346], ["N", "4b", 0.1977, 0.9095, 0.6039], ["H", "2a", 0, 0.4502, 0.3419], ["H", "2a", 0, 0.6846, 0.7813], ["H", "2a", 0, 0.9088, 0.3461], ["H", "4b", 0.1269, 0.6012, 0.5368], ["H", "4b", 0.1377, 1.0061, 0.6364], ["H", "4b", 0.1842, 0.8601, 0.138], ["H", "4b", 0.182, 0.5148, 0.9475], ["Cl", "2a", 0, 0.1967, 0.6348]], "relaxed_in": "r²SCAN+rVV10", "starting_structure": "a measured one from the Crystallography Open Database"}, "ground_state": {"method": "r²SCAN+rVV10", "program": "our DFT code", "energy_above_hull_meV_per_atom": 191, "magnetic_order": "antiferromagnetic"}, "notes_on_the_results": {"notes": ["What a shell has below the lowest energy that is counted, as in the 2s bands of N, O and F, is left out, so its count can be short. That limit may run through a band here, so the marks and centres of C 2p, N 2p and H 1s may depend on it.", "The remaining notes are on the crystal's structure and ground state.", "Its volume ends 5% smaller than in the measured structure from which it began. The calculation leaves out thermal and zero-point expansion."]}, "run_times": {"this_property": ["Our DFT code, r²SCAN+rVV10 single point with density of states (112 atoms, 36 k-points, 160-point k-mesh for the density of states, spin-polarised): 19 min on 16 vCPUs (AMD EPYC)."]}}